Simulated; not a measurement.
{"formula": "NiTiO3", "space_group": "R-3", "property": "relaxed structure and ground state", "method": {"name": "PBEsol", "program": "VASP 6.6.1", "in_general": "The crystal is relaxed with density functional theory in VASP, a plane-wave PAW code, using PBEsol, a GGA functional, with spin. DFT starts from a learned potential's guess (PET-MAD or PET-OMat) where that lies near the starting structure, and from the starting structure too where the guess goes far. A few collinear magnetic orders are tried wherever a moment survives, and the relaxation keeps the starting symmetry unless such an order lowers it. All this is at 0 K, for perfectly ordered crystals, without zero-point energy, spin–orbit coupling, a Hubbard U or long-range dispersion forces. VASP gives the energies, forces and stresses, and our own optimiser moves the atoms and the cell, with the stress corrected for the finite cutoff."}, "values": {"volume_Å3_per_atom": 9.8, "density_g_per_cm3": 5.24, "formation_energy_eV_per_atom": -2.139, "band_gap_eV": 0.98, "least_direct_gap_eV": 1.11, "magnetic_order": "antiferromagnetic", "net_spin_moment_μB_per_formula_unit": 0.0, "largest_atomic_spin_moment_μB": 1.45}, "structure": {"cell": {"a": 5.004, "c": 13.559}, "sites": [["Ni", "6c", 0, 0, 0.1518], ["Ti", "6c", 0, 0, 0.356], ["O", "18f", 0.011, 0.6974, 0.252]], "relaxed_in": "PBEsol", "starting_structure": "a measured one from the Crystallography Open Database", "before_relaxation": {"space_group": "R-3", "cell": {"a": 5.032, "c": 13.792}, "sites": [["Ni", "6c", 0, 0, 0.1494], ["Ti", "6c", 0, 0, 0.3555], ["O", "18f", 0.0178, 0.7027, 0.2545]]}}, "measured": ["Measured at an unlisted temperature: a = 5.032 Å and c = 13.792 Å (Liferovich and Mitchell, Physics and Chemistry of Minerals, 2005; COD 9007389). The relaxed volume is 2.8% smaller. In the measured cell, the relaxed fractional coordinates put every atom within 0.05 Å of its measured place."], "notes_on_the_results": {"notes": ["Relaxed NiTiO₃: space group R-3, 10 atoms in the primitive cell, 9.80 Å³ per atom, 5.24 g/cm³", "Neighbours: Ni has 6 O (3 at 2.02 and 3 at 2.06 Å) [NiO₆ octahedron, angles 81 to 99°]. Ti has 6 O (3 at 1.87 and 3 at 2.09 Å) [TiO₆ octahedron, uneven bonds, angles 79 to 103°]. O has 2 Ti at 1.87 and 2.09 Å and 2 Ni at 2.02 and 2.06 Å. The shortest Ni–Ti distance is 2.77 Å, Ni–Ni 2.92 Å and Ti–Ti 2.95 Å.", "Formation energy: −2.139 eV per atom, from ferromagnetic fcc Ni (space group Fm-3m), ω-Ti (space group P6/mmm; PBEsol puts this form 14 meV per atom lower than hcp Ti) and O₂ molecules.", "Magnetism: antiferromagnetic, with no net moment. Spins are parallel out to 2.92 Å, and opposed in all of the Ni–Ni pairs at 4.12 Å and in none at 5.00 Å. The spins form alternating (001) layers, 4.5 Å apart. The moments within atomic spheres, whose radii are about 0.4 of each atom's shortest bond and so grow with it, are Ni ±1.45, Ti ±0.06, O ±0.09 μB.", "This is the lowest state found from nine collinear starts. On the structure relaxed from parallel spins, rougher runs with fewer k-points give the states these energies in meV per Ni, by the share of Ni–Ni pairs that are opposed: this order (none at 2.92 Å and all at 4.12 Å), −17.1; all at 2.92 Å and none at 4.12 Å, −13.5; all at 2.92 Å and all at 4.12 Å, −13.1; 2/3 at 2.92 Å and none at 4.12 Å, −12.4; parallel, 0. With the full k-points, and relaxed only where that promised a gain, this state lies 17.4 meV per Ni below parallel spins. This order promised next to none, so its structure is the one to which the parallel start relaxed. The list leaves out further states, from −9.1 up.", "Band gap (PBEsol): 0.98 eV, indirect. The least direct gap is 1.11 eV. That is in the zone of the magnetic cell, which is twice as large as the crystal's primitive cell and folds its bands."]}, "run_times": {"this_calculation": ["VASP, PBEsol single point, 7 runs (10 atoms): from 23 s (4×4×4 k-mesh, spin-polarised, light settings) to 78 s (6×6×6 k-mesh, spin-polarised) on 16 vCPUs, summing to 4.4 min.", "VASP, PBEsol single point, 7 runs (20 atoms, spin-polarised): from 48 s (49 k-points, light settings) to 4.3 min (64 k-points, light settings) on 32 vCPUs, summing to 15 min.", "The learned potential PET-OMat, finite-difference Hessian to precondition DFT's relaxation (10 atoms): 12 s on 4 vCPUs (AMD EPYC).", "VASP, PBEsol relaxation (10 atoms, 100 k-points, spin-polarised, 4 steps): 2.7 min on 16 vCPUs (AMD EPYC).", "VASP, PBEsol single point with band energies (20 atoms, 108 k-points, bands at 168 k-points, spin-polarised): 25 min on 32 vCPUs (AMD EPYC).", "Together these used 23 vCPU-hours."]}}